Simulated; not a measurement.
{"formula": "W2O3(PO4)2", "space_group": "P2_1/m", "property": "relaxed structure and formation energy", "method": {"name": "r²SCAN", "program": "dft", "known_error": "On oxides and halides in our tests, it missed measured formation enthalpies by 0.07 eV per atom and volumes by 1% on average. Its competing phases and elements may have used any of our builds. Put on one zero, their energies agreed within 0.13 meV per atom in nine of ten, but about one magnetic run in fifty ended in another state."}, "notes": ["The values with spin–orbit coupling rest on a further run, with no atom moved. All the others leave it out.", "The hull is built from a list of measured and predicted phases of these elements, in the same method. Most of those were relaxed by a learned potential and then loosely by DFT, which in a few left the potential's cell as it was.", "In our tests the cohesive energies of 22 transition metals missed by 0.4 eV per atom on average, and a compound carries its elements' errors in proportion.", "A label such as W1 counts that element's sites, in the structure's order.", "The formation energy is relative to bcc W, black P (measured enthalpies usually start from red P or else from white P, which lies higher) and O₂ molecules.", "The relaxed crystal is itself among the listed phases, one from the Materials Project.", "The gap in r²SCAN is typically 20 to 30% too narrow, by our tests."], "values": {"formation_energy_eV_per_atom": -2.307, "energy_above_hull_meV_per_atom": 5, "cohesive_energy_eV_per_atom": 5.9, "band_gap_eV": 2.77, "gap_is_direct": false, "least_direct_gap_eV": 2.79, "density_g_per_cm3": 5.21, "volume_Å3_per_atom": 12.86, "magnetic_order": "none", "formation_energy_with_spin_orbit_eV_per_atom": -2.298, "band_gap_with_spin_orbit_eV": 2.75, "least_direct_gap_with_spin_orbit_eV": 2.78, "dimensions_of_bonding": 3, "is_polar": false, "nearest_neighbours_Å": {"P–O": 1.5, "W–O": 1.69}, "neighbours": {"W1": "6 O (1 at 1.69 and 5 at 1.90 to 2.16 Å) [WO₆ octahedron, uneven bonds, angles 80 to 99°]", "W2 and W3": "6 O at 1.69 to 2.17 Å [WO₆ octahedron, uneven bonds, angles 78 to 101°]", "P1, P2 and P3": "4 O at 1.50 to 1.56 Å", "O1": "2 W at 1.88 Å (180° apart)", "O2, O4 and O14": "1 W at 1.69 Å", "O3, O5, O7, O10, O11, O12, O13 and O15": "1 P at 1.50 to 1.56 Å and 1 W at 1.90 to 2.12 Å (P–O–W 138 to 174°)", "O6": "2 W at 1.77 and 2.16 Å (153° apart)", "O8 and O9": "1 P at 1.50 Å and 1 W at 2.17 Å (P–O–W 138 to 155°)"}, "shortest_distances_of_other_pairs_Å": {"W–W": 3.76}, "lowest_mixture_of_other_formulas": [{"formula": "WO(P2O7)", "space_group": "C2/m", "share_of_atoms": 0.733, "formation_energy_eV_per_atom": -2.263, "structure_is_from": "the Materials Project"}, {"formula": "WO3", "space_group": "Pbcn", "share_of_atoms": 0.267, "formation_energy_eV_per_atom": -2.313, "structure_is_from": "the Materials Project"}], "energy_above_that_mixture_meV_per_atom": -31}, "structure": {"cell": {"a": 7.845, "b": 12.541, "c": 7.853, "beta": 92.47}, "sites": [["W", "2e", 0.3601, 0.25, 0.6989], ["W", "2e", 0.6353, 0.25, 0.3086], ["W", "4f", 0.1535, 0.0032, 0.1905], ["P", "2e", 0.0729, 0.25, 0.3464], ["P", "2e", 0.7503, 0.25, 0.8952], ["P", "4f", 0.2513, 0.0044, 0.6154], ["O", "2a", 0, 0, 0], ["O", "2e", 0.2069, 0.25, 0.8434], ["O", "2e", 0.2082, 0.25, 0.4938], ["O", "2e", 0.4496, 0.25, 0.1901], ["O", "2e", 0.5551, 0.25, 0.852], ["O", "2e", 0.5603, 0.25, 0.5176], ["O", "2e", 0.7782, 0.25, 0.0857], ["O", "2e", 0.8964, 0.25, 0.4127], ["O", "4f", 0.0742, 0.0267, 0.6691], ["O", "4f", 0.1044, 0.1514, 0.2346], ["O", "4f", 0.1692, 0.6523, 0.1869], ["O", "4f", 0.2617, 0.5043, 0.42], ["O", "4f", 0.3312, 0.5952, 0.6976], ["O", "4f", 0.3332, 0.0252, 0.0855], ["O", "4f", 0.3729, 0.0977, 0.6686]], "relaxed_in": "r²SCAN", "before_relaxation": {"source": "a calculated one from the Materials Project", "space_group": "P2_1", "cell": {"a": 7.983, "b": 12.739, "c": 8, "beta": 92.26}, "sites": [["W", "2a", 0.1375, 0, 0.3064], ["W", "2a", 0.1387, 0.4995, 0.3095], ["W", "2a", 0.3482, 0.7471, 0.8056], ["W", "2a", 0.3513, 0.2518, 0.8092], ["P", "2a", 0.2464, 0.0008, 0.8943], ["P", "2a", 0.249, 0.2533, 0.3879], ["P", "2a", 0.2494, 0.746, 0.3822], ["P", "2a", 0.4284, 0.5001, 0.6559], ["O", "2a", 0.05, 0.4974, 0.8107], ["O", "2a", 0.0546, 0.0003, 0.849], ["O", "2a", 0.0567, 0.9987, 0.517], ["O", "2a", 0.1284, 0.6538, 0.3322], ["O", "2a", 0.1285, 0.346, 0.3387], ["O", "2a", 0.1652, 0.7218, 0.9066], ["O", "2a", 0.1661, 0.1552, 0.3086], ["O", "2a", 0.1691, 0.2747, 0.9132], ["O", "2a", 0.1726, 0.8452, 0.3003], ["O", "2a", 0.2426, 0.2437, 0.581], ["O", "2a", 0.2427, 0.7561, 0.5754], ["O", "2a", 0.2726, 0.0049, 0.0836], ["O", "2a", 0.2911, 0.4963, 0.1611], ["O", "2a", 0.2954, 0.5017, 0.5094], ["O", "2a", 0.3273, 0.9021, 0.8194], ["O", "2a", 0.3313, 0.0957, 0.8119], ["O", "2a", 0.3956, 0.0009, 0.4092], ["O", "2a", 0.3984, 0.4019, 0.7649], ["O", "2a", 0.3978, 0.598, 0.7653], ["O", "2a", 0.4244, 0.2741, 0.3314], ["O", "2a", 0.4243, 0.7238, 0.3259], ["O", "2a", 0.4996, 0.7489, 0.9974]]}}, "notes_on_the_results": {"notes": ["DFT reaches this structure both by itself and after a learned potential has taken the relaxation's first steps. No distortion of lower symmetry was looked for, except any that an order of spins or orbitals brings, so the crystal may be unstable against one.", "The crystal's relaxation began in space group P2_1 with 60 atoms in the primitive cell, and ended within 0.03 Å of the higher symmetry of space group P2_1/m.", "Through its 6 O, each W shares corners with 1 W (W–O–W 153 to 180°) and 4 P. Through its 4 O, each P shares corners with 4 W.", "The crystal lies 5 meV per atom above another structure of this formula, one from the Materials Project in space group Pnma. That structure has a formation energy of −2.312 eV per atom and 13.2 Å³ per atom, and is listed with 60 atoms in its primitive cell. On its own mesh of k-points, that structure's gap is 2.9 eV in r²SCAN. The Materials Project or the COD lists a sample in that space group.", "No moments survive from a start with parallel spins.", "The band gap is indirect, from the zone-boundary point k = (0, 0, 0.5) to the zone-boundary point k = (0.5, 0, 0). The least direct gap lies at the zone-boundary point k = (0, 0, 0.5). Here k is in the reciprocal axes of the conventional cell."]}, "run_times": {"relaxation_and_ground_state": ["The learned potential PET-MAD, first guess at the structure, which DFT may not use (60 atoms): 33 s on 4 vCPUs (AMD EPYC).", "r²SCAN single point, 2 runs (60 atoms, spin-polarised): 29 s (16 k-points) and 33 s (12 k-points) on 16 vCPUs (AMD EPYC).", "r²SCAN single point (60 atoms, 8 k-points): 32 s on 4 vCPUs (AMD EPYC).", "r²SCAN relaxation, 3 runs (60 atoms): from 24 s (8 k-points, 8 steps) to 50 s (60 k-points, 2 steps) on 16 vCPUs (AMD EPYC), summing to 1.9 min.", "r²SCAN single point with band energies, 2 runs (60 atoms, 16 k-points): 40 s (bands at 38 k-points) and 66 s (bands at 64 k-points) on 16 vCPUs (AMD EPYC).", "r²SCAN+SOC single point with band energies (60 atoms, 8 k-points, bands at 13 k-points): 83 s on 16 vCPUs (AMD EPYC).", "Together these used 1.7 vCPU-hours."]}}